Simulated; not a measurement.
{"material": "amorphous Si₃₄Se₆₆", "family": "infrared chalcogenide glasses", "design": {"base": "Se", "second": "Si", "second_percent": 34, "third": null, "third_percent": 0, "fourth": null, "fourth_percent": 0}, "nominal_atomic_percent": {"Se": 66.0, "Si": 34.0}, "method": "One cell of this glass, which learned potentials quenched from the melt and DFT then relaxed. One cell's values scatter about the glass's. The melts were cooled under a load, which was chosen to bring six trial glasses near their measured densities. So fast a quench leaves more disorder than a real glass has, and the composition may really crystallise or unmix. VASP then calculated the cells in r²SCAN+rVV10 at one k-point, without spin. A cell counts as relaxed if no force is over 0.15 eV/Å. A learned potential proposes how the ions follow a strain or a field, and directions in which it slides are pinned. That can leave one cell's modulus a fifth too high. The moduli are Voigt's averages, an upper bound. Neighbours are counted within 0.4 Å of the sum of their covalent radii but not across four-membered rings, and their means are over the atoms. The mean bond length averages each kind of bond's median. The formation energy is from the elements' crystals and molecules, whose runs had their own cutoff and k-meshes, with no correction. The electrons' responses are plain r²SCAN's. The spectrum is of independent electrons on a finer mesh, with the empty bands raised by HSE06's shift. Tauc's line is fitted where α is 100,000 to 400,000 per cm. The index is at 1550 nm, from that spectrum alone. The index leaves out the defects' absorption, below the Tauc gap or under 0.25 eV in r²SCAN. A nearly gapless cell's index can be a fifth from the others'.", "check_against_measurements": {"summary": "Against measurements on chalcogenide films and glasses, this method's mean error, and its root-mean-square error in a change, were: density 3% low and 4% (32 cases, and 1 with no value); Young's modulus 14% low and 20% (32 cases); index 7% high and 11% (18 cases); dielectric constant κ 4% high and 24% (8 cases, and 2 with no value); Tauc gap 22% low and 29% (27 cases). Over amorphous materials of all sorts, they were 1% high and 2% for 50 bond lengths, and 1% high and 13% for 53 coordination numbers. Between like materials the Tauc gap did no better than predicting no change. There were too few cases to judge dielectric constant κ. No formation energy or thermal conductivity was compared.", "properties": {"density": {"bar": "met", "least_change_taken_as_resolved": "10%"}, "Young's modulus": {"bar": "missed, with an error in a change of 20%, against a bar of 13% and 44% for predicting no change", "least_change_taken_as_resolved": "22%"}, "refractive index": {"bar": "missed, with an error in a change of 11%, against a bar of 3.5% and 22% for predicting no change", "least_change_taken_as_resolved": "13%"}, "mean bond length": {"bar": "missed, with an error in a change of 2.7% among films, against a bar of 2% and 22% for predicting no change", "least_change_taken_as_resolved": "4%"}, "mean coordination number": {"bar": "missed, with an error in a change of 13% (15% among films), against a bar of 10% and 69% for predicting no change", "least_change_taken_as_resolved": "17%"}}, "failed": {"Tauc gap, between like materials": "an error in a change of 29%, against a bar of 9% and 24% for predicting no change"}}, "atoms_in_the_cell": {"Se": 66, "Si": 34}, "density_g_per_cm3": 3.208, "youngs_modulus_gpa": 11.118, "mean_coordination": 2.68, "mean_bond_length_angstrom": 2.292, "formation_energy_ev_per_atom": -0.387, "bulk_modulus_gpa": 8.522, "shear_modulus_gpa": 4.335, "failures": [], "structure_from_the_learned_potential": {"cubic_cell_side_angstrom": 14.702, "positions_angstrom": {"Se": [[10.54, 10.662, 9.616], [4.781, 12.701, 7.196], [10.316, 2.315, 9.58], [14.086, 12.603, 5.524], [11.568, 13.747, 11.653], [8.326, 9.824, 2.28], [11.394, 2.249, 13.23], [5.909, 7.154, 2.929], [8.44, 11.81, 6.418], [12.504, 2.331, 2.871], [8.312, 13.338, 9.817], [6.087, 4.182, 0.845], [11.805, 8.828, 1.012], [2.332, 12.386, 10.219], [0.735, 4.553, 2.271], [14.604, 7.242, 6.926], [3.028, 11.622, 14.697], [2.746, 4.994, 13.658], [3.244, 7.435, 8.542], [14.626, 12.692, 2.064], [11.225, 11.773, 3.333], [8.245, 4.036, 12.218], [8.793, 5.712, 8.788], [3.062, 1.772, 0.675], [2.975, 6.887, 5.081], [0.22, 9.103, 9.876], [13.042, 1.159, 7.206], [14.503, 2.639, 14.195], [5.998, 0.914, 2.648], [1.887, 0.684, 7.931], [9.086, 2.657, 1.01], [3.024, 12.112, 3.812], [0.387, 3.641, 5.846], [14.467, 11.096, 12.706], [11.788, 9.32, 6.359], [6.721, 12.664, 0.763], [0.022, 3.972, 9.489], [1.378, 0.738, 4.244], [11.15, 14.15, 0.634], [3.373, 2.42, 10.827], [6.665, 2.524, 9.05], [3.403, 3.882, 7.497], [6.282, 6.017, 6.683], [12.139, 6.544, 4.126], [14.481, 9.42, 3.584], [5.688, 12.404, 12.123], [7.659, 3.883, 4.34], [12.213, 5.239, 0.345], [14.263, 7.233, 13.22], [0.171, 0.759, 11.076], [6.849, 9.91, 8.879], [2.192, 8.058, 1.208], [2.749, 8.494, 12.429], [1.76, 10.35, 6.796], [9.174, 11.338, 13.04], [11.662, 5.19, 11.118], [8.651, 7.65, 5.346], [8.184, 0.361, 12.934], [9.483, 0.631, 3.823], [11.882, 4.819, 7.229], [4.002, 4.002, 3.609], [5.625, 9.241, 14.418], [13.72, 12.585, 9.097], [9.241, 6.151, 1.887], [5.443, 5.476, 10.487], [5.301, 9.746, 5.394]], "Si": [[13.497, 8.297, 5.282], [10.659, 8.342, 4.658], [1.402, 2.186, 9.782], [7.563, 12.909, 13.352], [0.8, 13.932, 9.551], [10.436, 0.182, 13.295], [5.268, 11.526, 14.166], [10.688, 4.534, 9.153], [8.574, 11.384, 8.661], [9.896, 12.302, 11.084], [10.551, 9.688, 2.736], [7.959, 2.098, 2.927], [1.015, 13.18, 4.028], [4.761, 2.672, 1.908], [13.607, 3.388, 7.57], [11.416, 6.752, 1.83], [13.545, 3.629, 1.323], [10.622, 1.287, 1.94], [10.335, 3.39, 11.601], [1.657, 3.556, 0.428], [3.396, 9.417, 14.543], [8.081, 7.707, 3.127], [4.699, 3.643, 9.33], [6.045, 4.869, 3.049], [1.717, 6.969, 13.96], [4.166, 6.042, 6.92], [3.649, 11.242, 5.85], [2.069, 8.087, 6.751], [0.325, 11.305, 10.458], [7.424, 4.404, 10.1], [13.466, 11.501, 3.625], [6.348, 11.025, 6.951], [0.427, 9.018, 12.121], [0.348, 1.404, 6.149]]}}, "structure_relaxed_by_dft": {"cubic_cell_side_angstrom": 14.725, "positions_angstrom": {"Se": [[10.51, 10.501, 9.737], [4.855, 12.61, 7.706], [10.306, 2.483, 9.473], [14.024, 12.878, 5.534], [11.555, 13.673, 11.648], [8.422, 9.825, 2.331], [11.309, 2.195, 13.17], [5.976, 7.221, 2.97], [8.484, 11.83, 6.498], [12.342, 2.332, 2.864], [8.243, 13.152, 9.906], [5.997, 4.236, 0.921], [11.867, 8.752, 1.018], [2.296, 11.478, 10.439], [0.62, 4.54, 2.149], [0.062, 7.579, 7.054], [3.075, 11.342, 0.171], [2.744, 4.7, 13.613], [3.557, 8.031, 8.425], [0.207, 12.695, 2.158], [11.369, 11.795, 3.263], [8.129, 3.955, 12.147], [8.823, 5.954, 8.918], [3.007, 1.681, 0.777], [3.03, 7.193, 5.03], [14.609, 8.464, 10.266], [13.157, 1.463, 6.958], [14.415, 2.475, 14.214], [5.908, 0.94, 2.657], [2.18, 1.21, 7.213], [8.929, 2.659, 0.961], [3.177, 13.394, 4.582], [0.252, 4.169, 5.748], [14.305, 10.73, 12.932], [11.902, 9.432, 6.364], [6.706, 12.584, 0.804], [0.082, 3.72, 9.535], [0.866, 1.176, 3.811], [11.108, 14.194, 0.61], [3.407, 2.342, 10.474], [6.634, 2.819, 8.774], [3.265, 4.451, 7.498], [6.374, 6.178, 6.562], [12.256, 6.584, 4.212], [14.577, 9.509, 3.589], [5.638, 12.317, 12.21], [7.581, 3.871, 4.393], [11.989, 5.09, 0.39], [14.342, 6.92, 13.731], [0.562, 0.157, 10.448], [6.95, 9.651, 8.717], [2.562, 7.676, 1.314], [2.686, 8.279, 12.547], [1.703, 10.666, 6.581], [9.177, 11.295, 13.156], [11.628, 5.202, 11.292], [8.75, 7.732, 5.467], [8.134, 0.263, 12.919], [9.379, 0.628, 3.78], [12.009, 5.185, 7.45], [3.901, 4.079, 3.662], [5.753, 9.111, 14.359], [13.721, 11.963, 9.201], [9.301, 6.12, 2.08], [5.398, 5.596, 10.508], [5.264, 10.225, 5.182]], "Si": [[13.634, 8.405, 5.319], [10.763, 8.385, 4.706], [1.48, 1.863, 9.325], [7.525, 12.843, 13.401], [1.177, 13.082, 8.931], [10.396, 0.111, 13.256], [5.274, 11.376, 14.245], [10.715, 4.729, 9.245], [8.596, 11.228, 8.708], [9.886, 12.189, 11.156], [10.667, 9.692, 2.742], [7.861, 2.122, 2.923], [0.95, 13.643, 4.13], [4.655, 2.717, 1.97], [13.683, 3.618, 7.568], [11.474, 6.705, 1.911], [13.443, 3.541, 1.279], [10.499, 1.309, 1.888], [10.256, 3.392, 11.572], [1.567, 3.409, 0.382], [3.521, 9.154, 14.601], [8.158, 7.729, 3.249], [4.613, 3.844, 9.206], [5.978, 4.925, 3.142], [1.851, 6.706, 14.091], [4.276, 6.425, 6.885], [3.665, 11.658, 6.009], [2.205, 8.453, 6.695], [0.201, 10.773, 10.614], [7.373, 4.552, 10.044], [13.62, 11.616, 3.678], [6.373, 11.043, 6.99], [0.252, 8.669, 12.448], [0.444, 1.894, 5.928]]}}, "run_times": ["melt and quench on a learned NEP in LAMMPS, and an anneal on PET-MAD-S 1.6, 6 runs (100 atoms): 1,367 to 1,681 s each on 4 vCPUs (AMD EPYC).", "r²SCAN+rVV10 relaxation in VASP, 6 runs (100 atoms): 370 to 2,430 s each on 16 vCPUs (AMD EPYC).", "r²SCAN response to a field in VASP, 4 runs (100 atoms): 1,634 to 2,704 s each on 16 vCPUs (AMD EPYC).", "r²SCAN+rVV10 force constants in VASP, 4 runs (100 atoms): 497 to 1,230 s each on 16 vCPUs (AMD EPYC, Intel Xeon).", "r²SCAN+rVV10 elastic constants in VASP, with no result: 2,352 s on 16 vCPUs (Intel Xeon).", "HSE06 levels in VASP, 4 runs (100 atoms): 135 to 202 s each on 16 vCPUs (AMD EPYC, Intel Xeon).", "r²SCAN optical spectrum in VASP, 4 runs (100 atoms): 536 to 813 s each on 16 vCPUs (AMD EPYC).", "r²SCAN+rVV10 elastic constants in VASP, 5 runs (100 atoms): 710 to 1,580 s each on 16 vCPUs (AMD EPYC, Intel Xeon)."]}